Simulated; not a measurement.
{"formula": "SnNb3S6", "space_group": "P6_3/mcm", "property": "band gap", "method": {"name": "HSE06, without phonons or spin–orbit coupling, but for the values that name the coupling", "program": "dft", "known_error": "In our tests HSE06 closed several narrow gaps, of up to 0.3 eV, and an optical one of 0.75 eV. A zero can also be false where the real crystal has a lower symmetry."}, "notes": ["The calculation keeps the crystal's symmetry, so it could miss a gap that needs orbitals or charges to order, or atoms to pair."], "values": {"band_gap_eV": 0.0, "band_gap_with_spin_orbit_eV": 0.0}, "structure": {"cell": {"a": 5.827, "c": 14.479}, "sites": [["Sn", "2b", 0, 0, 0], ["Nb", "2a", 0, 0, 0.25], ["Nb", "4c", "1/3", "2/3", 0.25], ["S", "12k", 0.3347, 0, 0.1428]], "relaxed_in": "r²SCAN", "starting_structure": "a calculated one from the Materials Project"}, "ground_state": {"method": "r²SCAN", "program": "dft", "energy_above_hull_meV_per_atom": 0, "band_gap_eV": 0.0, "band_gap_with_spin_orbit_eV": 0.0, "magnetic_order": "none"}, "notes_on_the_results": {"notes": ["When HSE06 is made self-consistent with spin–orbit coupling, there is still no gap."]}, "run_times": {"this_property": ["HSE06 single point with band energies (20 atoms, 50 k-points, bands at 5 k-points): 3.3 min on 16 vCPUs (AMD EPYC).", "HSE06 single point (20 atoms, 50 k-points): 1.7 min on 16 vCPUs (AMD EPYC).", "r²SCAN+SOC single point with band energies (20 atoms, 108 k-points, with a search for the band edges over many further k-points): 23 s on 16 vCPUs (AMD EPYC).", "HSE06+SOC single point with band energies (20 atoms, 50 k-points, bands at 1 k-point): 25 min on 16 vCPUs (AMD EPYC).", "Together these used 8.1 vCPU-hours."]}}